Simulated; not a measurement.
{"series": "Knocking Si, kicked with any ligands of its own, off bare Si(100), with buckled dimers (p(2×2)), along the normal, after a modification (added HF)", "what_changes": "the coverage, and with it the site", "about": "These values are gathered from the members' own records, and the series may have further members that aren't given here. A pair of members is compared in the methods that have both. The methods disagree on it if two put it in opposite orders, each by more than any stated margin, and it's otherwise too close to tell if one is within that margin. Signs are counted likewise. A percentage is null where the mean size is within the margin. Agreement between methods doesn't show that they're right.", "quantities": [{"quantity": "the least kick that takes it off, in eV", "methods_and_checks": ["Molecular dynamics in r²SCAN in VASP, on few k-points, with each threshold found to within 3%. Where surfaces are compared, each has one site, chosen for its few bonds to the host, and beside a foreign atom if any is. It needn't be the easiest site. A group's atoms all get the same velocity, and the threshold for a recoil of just one of them could be quite different. A sample was searched again in other functionals. Three thresholds in r²SCAN were checked against electron-beam damage. A threshold's largest part is the energy to free an atom, which was checked by 24 elements' cohesive energies, without zero-point or spin–orbit terms. In r²SCAN those are a mean of 0.36 eV (6%) off, and the differences between elements 0.51 eV (25%), of which 94% have the right sign. The three thresholds meet the marks that were set beforehand, but those differences miss theirs, of 20%, so a comparison between elemental solids is rough."], "members": [{"member": "none: Si from atom 49, with 3 bonds to Si", "note": "After a weaker kick it comes back while moving fast sideways, and might then bounce off.", "r²SCAN": 8.03}, {"member": "1 in the cell, or 0.8 per nm²: SiF from atom 50, with 3 bonds to Si", "note": "After a weaker kick it comes back while moving fast sideways, and might then bounce off.", "r²SCAN": 8.1}, {"member": "2 in the cell, or 1.7 per nm²: SiF from atom 69, with 3 bonds to Si", "note": "After a weaker kick it comes back while moving fast sideways, and might then bounce off.", "r²SCAN": 8.23}, {"member": "4 in the cell, or 3.4 per nm²: SiF from atom 65, with 3 bonds to Si", "note": "After a weaker kick it comes back while moving fast sideways, and might then bounce off.", "r²SCAN": 8.44}, {"member": "6 in the cell, or 5.1 per nm²: SiF₂ from atom 66, with 2 bonds to Si", "r²SCAN": 5.47}, {"member": "8 in the cell, or 6.8 per nm²: SiF₃ from atom 48, with 1 bond to Si", "r²SCAN": 4.66}]}, {"quantity": "the frozen removal energy, in eV", "methods_and_checks": ["In VASP, on few k-points. The energy to take the kicked atoms far away with every atom frozen, theirs and the slab's, as single points on the r²SCAN structure. The slab and the free atoms are each neutral, and each the lowest that a few starting spins led to. The other methods start from r²SCAN's electronic states, and only rVV10 has long-range dispersion. Nothing relaxes, so it's more than a desorption energy. It can't be measured."], "members": [{"member": "none: Si from atom 49, with 3 bonds to Si", "r²SCAN": 6.34, "r²SCAN+rVV10": 6.47, "PBEsol": 6.44, "RPBE": 5.76, "HSE06": 6.47}, {"member": "1 in the cell, or 0.8 per nm²: SiF from atom 50, with 3 bonds to Si", "r²SCAN": 6.2, "r²SCAN+rVV10": 6.36, "PBEsol": 6.1, "RPBE": 5.41, "HSE06": 6.38}, {"member": "2 in the cell, or 1.7 per nm²: SiF from atom 69, with 3 bonds to Si", "r²SCAN": 6.26, "r²SCAN+rVV10": 6.43, "PBEsol": 6.22, "RPBE": 5.52, "HSE06": 6.35}, {"member": "4 in the cell, or 3.4 per nm²: SiF from atom 65, with 3 bonds to Si", "r²SCAN": 6.39, "r²SCAN+rVV10": 6.57, "PBEsol": 6.39, "RPBE": 5.68, "HSE06": 6.46}, {"member": "6 in the cell, or 5.1 per nm²: SiF₂ from atom 66, with 2 bonds to Si", "r²SCAN": 3.6, "r²SCAN+rVV10": 3.83, "PBEsol": 3.43, "RPBE": 2.77, "HSE06": 3.52}, {"member": "8 in the cell, or 6.8 per nm²: SiF₃ from atom 48, with 1 bond to Si", "r²SCAN": 3.1, "r²SCAN+rVV10": 3.26, "PBEsol": 3.19, "RPBE": 2.79, "HSE06": 3.12}], "agreement": {"margin": 0.1, "all methods": {"on_each_member's_sign": {"agree": 6, "disagree": 0}, "on_each_pair's_order": {"agree": 9, "disagree": 0, "too_close_to_tell": 6}}, "r²SCAN+rVV10 against r²SCAN": {"on_each_member's_sign": {"agree": 6, "disagree": 0}, "on_each_pair's_order": {"agree": 12, "disagree": 0, "too_close_to_tell": 3}, "mean_difference": 0.172, "mean_absolute_difference_as_percent_of_the_mean_size": 3.2, "mean_absolute_difference_in_changes_between_members_as_percent_of_their_mean_size": 2.3}, "PBEsol against r²SCAN": {"on_each_member's_sign": {"agree": 6, "disagree": 0}, "on_each_pair's_order": {"agree": 12, "disagree": 0, "too_close_to_tell": 3}, "mean_difference": -0.02, "mean_absolute_difference_as_percent_of_the_mean_size": 1.6, "mean_absolute_difference_in_changes_between_members_as_percent_of_their_mean_size": 7.9}, "RPBE against r²SCAN": {"on_each_member's_sign": {"agree": 6, "disagree": 0}, "on_each_pair's_order": {"agree": 11, "disagree": 0, "too_close_to_tell": 4}, "mean_difference": -0.66, "mean_absolute_difference_as_percent_of_the_mean_size": 12.4, "mean_absolute_difference_in_changes_between_members_as_percent_of_their_mean_size": 13.2}, "HSE06 against r²SCAN": {"on_each_member's_sign": {"agree": 6, "disagree": 0}, "on_each_pair's_order": {"agree": 10, "disagree": 0, "too_close_to_tell": 5}, "mean_difference": 0.0683, "mean_absolute_difference_as_percent_of_the_mean_size": 1.8, "mean_absolute_difference_in_changes_between_members_as_percent_of_their_mean_size": 6.7}}}]}